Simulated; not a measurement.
{"property": "hyperfine couplings of a paramagnetic defect, as ESR and ENDOR would see them", "host": "bixbyite In₂O₃", "formula": "In2O3", "defect": "Cr on a site of In", "symbol": "Cr_In", "charge": 0, "spin_S": "3/2", "lies_on": "site 1 of In's 2 kinds (6 O at a mean 2.18 Å in the crystal)", "method": "Every coupling is calculated by DFT, and not measured, in the plane-wave PAW program VASP 6.6.1 (a patched build), with the tensors as in Szász, Hornos, Marsman and Gali (Phys. Rev. B 88, 075202). Each is under its method's name: the screened hybrid HSE06; DD-PBE0, an unscreened hybrid with a share of 1/ε∞ = 0.232 of exact exchange (with ε∞ from r²SCAN in our DFT code); the meta-GGA r²SCAN; or the GGA PBEsol. With less exact exchange a trapped carrier tends to spread further. The cell has 160 sites, on r²SCAN's lattice from our DFT code, with the Γ point alone, a cutoff of 400 eV and the PAW files Cr_pv, In_d and O. The starting structure and the spin came from an earlier search over sites, shapes and spins, in r²SCAN and HSE06 in our DFT code. HSE06 relaxed it at that spin, aiming at forces under 0.05 eV/Å. Each method was then made self-consistent at that one structure and spin, from HSE06's orbitals. The contact term includes VASP's perturbative term for the core's polarisation at Cr and O, which VASP finds with a GGA's potential in every method. It leaves out the frozen core's polarisation at In. No zero-field splitting is given, since this method can't give one for spins on heavier atoms or on separate anions. The calculation is scalar-relativistic, with no spin–orbit coupling, and so has no g shift and no orbital term. It has no vibrations either. Nuclear spins, moments and abundances are from EasySpin's table, after Stone (IAEA INDC(NDS)-0658 and 0650).", "lab_check": "For transition-metal guests' own nuclei, the method missed its check against 28 measured couplings: HSE06's median error in a coupling's size was 39%, with 8 within 30%. DD-PBE0's was 39%, r²SCAN's 51% and PBEsol's 48%. Even the 16 d³ and d⁵ ions of V to Fe, which have little orbital moment, were all too small in size in HSE06, by 30 to 57%. The 5 d⁷ and d⁸ ions of Co, Ni and Cu, whose orbital term is left out, were all too large, by 15 to 216%. For nuclei other than transition-metal guests' own, the method passed its check against 73 measured couplings of 45 centres: HSE06's median error in a coupling's size was 7%, with 65 within 30%. DD-PBE0's was 7%, r²SCAN's 10% and PBEsol's 19%. HSE06's median error in 16 measured quadrupole couplings' sizes was 8%, and 58 of 71 centres had the point group of their source's model. Signs weren't checked, and many of the measured values were read from abstracts or from others' tables. Another 8 measured centres have no finished calculation.", "known_error": "In tests in HSE06 on a few centres, the largest coupling of the atom with the most spin changed by up to 7% in a cell twice as large (5 centres, in SiC, AlN, Si₃N₄ and HfO₂), by up to 3% with a higher cutoff and finer grids (9 centres), and by under 1% when relaxed further (10). In the first two of those tests, weaker couplings changed by up to 11% and 6%. All of those were at the Γ point. For five more centres in smaller cells of InGaZnO₄, In₂O₃ and ZnO, three of them at a mean-value point, the higher cutoff and finer grids changed none by over 4%. In narrower gaps the spin reaches further, and the errors are larger: for Se⁺ in Si, in PBEsol, 512 sites on a mesh changed the nearest Si's coupling by about 20%, and a weaker one by over a factor of two. Each PAW file was tested on a few small radicals or free ions, against all-electron X2C in PySCF in the same functional, with the coupling's operator by our own code. Each isotope below has VASP's error in a for the worst test with s-like spin, and for the worst with pure p or d spin, whose a comes from polarisation alone, where there was such a test. Those errors are percentages of the all-electron HSE06 value, and a positive one lies on the side away from zero. With p or d spin, much of r²SCAN's and PBEsol's difference from HSE06 in a is this error in the core's treatment, so b and the atoms' spins compare the functionals more fairly. The field gradients weren't tested in that way. Quadrupole couplings of B, Zn, Ga, Ge and In may be somewhat off. Searching 47 defects again, with three times the random moves, found a state that was over 0.1 eV lower at 5 of their 154 stable charges (3%), all in oxides.", "definitions": "Couplings are for H = S·A·I, with the state's whole spin S, and include the sign of the isotope's magnetic moment. The isotropic part a is the contact term. The axial part b is half of the dipolar principal value of largest size, so an axial tensor has a + 2b along its axis and a − b across it. At g = 2, 28.0 MHz splits a line by 1 mT. Vzz is the electric field gradient's principal value of largest size, and η is |Vxx − Vyy|/|Vzz|. In the methods other than HSE06, b and Vzz are from the principal values whose axes lie nearest to HSE06's. An atom's spin is the net spin, in electrons, of all the space that is nearer to it than to any other atom, so a vacancy's is shared among its neighbours. The parts by angular momentum are those within its PAW sphere, which misses much of a diffuse orbital and can take in some of a neighbour's. Places are in Å from the defect's middle. They and the axes are in the Cartesian frame of the primitive cell below. A small v is a vacancy.", "notes": ["Spin lies in the d shell of Cr. Except in high-spin d⁵ and octahedral d³, the missing orbital term can change its couplings by up to a factor of three, or even their sign."], "structure_in_HSE06": {"in_words": "One Cr lies on a 6-fold site of In, with 6 O at 2.05 Å.", "atoms_as_element_x_y_z_spin": ["Cr 0.00 0.00 0.00 2.92", "O -1.29 0.87 -1.33 0.00", "O 0.87 -1.33 -1.29 0.00", "O 1.29 -0.87 1.33 0.00", "O 1.33 1.29 -0.87 0.00", "O -0.87 1.33 1.29 0.00", "O -1.33 -1.29 0.87 0.00"]}, "spin_on_all_atoms_by_element": {"HSE06": {"Cr": 2.92, "In": 0.04, "O": 0.05}, "DD-PBE0": {"Cr": 2.91, "In": 0.04, "O": 0.05}, "r²SCAN": {"Cr": 2.87, "In": 0.05, "O": 0.08}, "PBEsol": {"Cr": 2.73, "In": 0.13, "O": 0.15}}, "isotopes": {"⁵³Cr": {"I": "3/2", "γ/2π_MHz/T": -2.411, "Q_barn": -0.15, "natural_abundance_percent": 9.501, "tests_on_radicals": {"with pure d spin": {"all_electron_a_in_HSE06_MHz": 62.9, "VASP's_error_percent": {"HSE06": 1, "r²SCAN": 27, "PBEsol": 7}}}}, "¹¹⁵In": {"I": "9/2", "γ/2π_MHz/T": 9.386, "Q_barn": 0.77, "natural_abundance_percent": 95.71, "tests_on_radicals": {"with s-like spin": {"all_electron_a_in_HSE06_MHz": 3007, "VASP's_error_percent": {"HSE06": -3, "r²SCAN": 0, "PBEsol": 1}}, "with pure p spin": {"all_electron_a_in_HSE06_MHz": -489, "VASP's_error_percent": {"HSE06": -3, "r²SCAN": 2, "PBEsol": -2}}, "VASP's_error_in_b_in_HSE06_percent": 0}}, "¹⁷O": {"I": "5/2", "γ/2π_MHz/T": -5.774, "Q_barn": -0.0256, "natural_abundance_percent": 0.038, "tests_on_radicals": {"with s-like spin": {"all_electron_a_in_HSE06_MHz": -275, "VASP's_error_percent": {"HSE06": 3, "r²SCAN": 15, "PBEsol": 6}}, "with pure p spin": {"all_electron_a_in_HSE06_MHz": -58.8, "VASP's_error_percent": {"HSE06": 5, "r²SCAN": 69, "PBEsol": 19}}, "VASP's_error_in_b_in_HSE06_percent": 2}}}, "about_the_shells": "No symmetry was imposed on the runs. The approximate point group has those of the crystal's operations that keep the nearby atoms within 0.07 Å (0.2 Å in a flexible network, if its bonds match), and the main spins and their couplings within 15%, in HSE06 or on a mesh if one was run. Spins and tensors are averaged over it, since the supercell and its k-point often have less symmetry than the defect. Where they split like nuclei by more than that, the group found is too low. A shell is the nuclei of one element that lie about as far from the defect's middle and whose principal values match within about 5% of the largest, by symmetry or by chance. Its values are their mean, and its place, neighbours and axis are those of one of them. Only the defect's own atoms, those with the most spin and the most strongly coupled are given, and none that lies nearly as close to the defect's image in the next cell. The values are for one frozen structure, whose spin can be gathered on fewer atoms than ESR finds. A real centre that hops or tunnels between like distortions shows their average, and one on another of the host's sites may differ.", "approximate_point_group": "S6", "shells": [{"nucleus": "⁵³Cr", "count": 1, "role": "the defect's own and the one with the most spin in HSE06", "place_Å": "0.00 0.00 0.00", "neighbours": "6 O at 2.05 Å", "spin_on_each_atom": {"HSE06": 2.918, "DD-PBE0": 2.912, "r²SCAN": 2.874, "PBEsol": 2.726}, "spin_in_its_sphere_in_HSE06": {"s": 0.026, "p": 0.026, "d": 2.866}, "isotropic_a_MHz": {"HSE06": 29.3, "DD-PBE0": 29.3, "r²SCAN": 26.7, "PBEsol": 22.6}, "core's_part_of_a_in_HSE06_MHz": 56.5, "axial_b_MHz": {"HSE06": -1.61, "DD-PBE0": -1.6, "r²SCAN": -1.25, "PBEsol": -0.6}, "principal_values_in_HSE06_MHz": [30.9, 30.9, 26.1], "axis_of_b_in_HSE06": "0.58 0.58 0.58", "quadrupole_coupling_eQVzz/h_MHz": {"HSE06": -3.96, "DD-PBE0": -3.91, "r²SCAN": -5.6, "PBEsol": -8.6}, "η_in_HSE06": 0.0}, {"nucleus": "¹¹⁵In", "count": 6, "place_Å": "2.16 0.02 -2.50", "from_the_nearest_atom_with_the_most_spin_Å": 3.31, "neighbours": "6 O at 2.13 to 2.23 Å", "spin_on_each_atom": {"HSE06": 0.005, "DD-PBE0": 0.005, "r²SCAN": 0.006, "PBEsol": 0.01}, "spin_in_its_sphere_in_HSE06": {"s": 0.004, "p": 0.002}, "isotropic_a_MHz": {"HSE06": 37.4, "DD-PBE0": 38.3, "r²SCAN": 51.5, "PBEsol": 93.0}, "axial_b_MHz": {"HSE06": 1.07, "DD-PBE0": 1.08, "r²SCAN": 1.08, "PBEsol": 1.16}, "principal_values_in_HSE06_MHz": [39.5, 36.4, 36.3], "axis_of_b_in_HSE06": "-0.58 0.01 0.81", "quadrupole_coupling_eQVzz/h_MHz": {"HSE06": 123, "DD-PBE0": 123, "r²SCAN": 117, "PBEsol": 120}, "η_in_HSE06": 0.81}, {"nucleus": "¹¹⁵In", "count": 6, "place_Å": "-2.86 -0.01 -2.52", "from_the_nearest_atom_with_the_most_spin_Å": 3.81, "neighbours": "6 O at 2.13 to 2.24 Å", "spin_on_each_atom": {"HSE06": 0.001, "DD-PBE0": 0.001, "r²SCAN": 0.002, "PBEsol": 0.001}, "spin_in_its_sphere_in_HSE06": {"s": 0.001, "p": 0.001}, "isotropic_a_MHz": {"HSE06": 10.5, "DD-PBE0": 10.7, "r²SCAN": 13.6, "PBEsol": 7.63}, "axial_b_MHz": {"HSE06": 0.48, "DD-PBE0": 0.48, "r²SCAN": 0.49, "PBEsol": 0.45}, "principal_values_in_HSE06_MHz": [11.5, 10.1, 9.95], "axis_of_b_in_HSE06": "0.75 0.04 0.66", "quadrupole_coupling_eQVzz/h_MHz": {"HSE06": 117, "DD-PBE0": 117, "r²SCAN": 112, "PBEsol": 111}, "η_in_HSE06": 0.92}, {"nucleus": "¹⁷O", "count": 6, "place_Å": "0.87 -1.33 -1.29", "from_the_nearest_atom_with_the_most_spin_Å": 2.05, "neighbours": "1 Cr at 2.05 Å and 3 In at 2.16 to 2.23 Å", "spin_on_each_atom": {"HSE06": 0.004, "DD-PBE0": 0.005, "r²SCAN": 0.009, "PBEsol": 0.006}, "spin_in_its_sphere_in_HSE06": {"s": -0.001, "p": -0.015}, "isotropic_a_MHz": {"HSE06": 2.48, "DD-PBE0": 2.37, "r²SCAN": 0.56, "PBEsol": -0.27}, "core's_part_of_a_in_HSE06_MHz": -0.73, "axial_b_MHz": {"HSE06": 1.17, "DD-PBE0": 1.15, "r²SCAN": 1.01, "PBEsol": 1.34}, "principal_values_in_HSE06_MHz": [4.81, 1.48, 1.14], "axis_of_b_in_HSE06": "0.60 -0.56 -0.58", "quadrupole_coupling_eQVzz/h_MHz": {"HSE06": 1.55, "DD-PBE0": 1.55, "r²SCAN": 1.53, "PBEsol": 1.56}, "η_in_HSE06": 0.67}, {"nucleus": "¹⁷O", "count": 6, "place_Å": "0.96 1.43 -3.71", "from_the_nearest_atom_with_the_most_spin_Å": 4.09, "neighbours": "4 In at 2.13 to 2.22 Å", "spin_on_each_atom": {"HSE06": 0.003, "DD-PBE0": 0.003, "r²SCAN": 0.004, "PBEsol": 0.007}, "spin_in_its_sphere_in_HSE06": {"p": 0.002}, "isotropic_a_MHz": {"HSE06": -0.84, "DD-PBE0": -0.86, "r²SCAN": -1.23, "PBEsol": -3.74}, "core's_part_of_a_in_HSE06_MHz": 0.12, "axial_b_MHz": {"HSE06": -0.2, "DD-PBE0": -0.2, "r²SCAN": -0.2, "PBEsol": -0.19}, "principal_values_in_HSE06_MHz": [-1.23, -0.76, -0.52], "axis_of_b_in_HSE06": "-0.25 -0.23 0.94", "quadrupole_coupling_eQVzz/h_MHz": {"HSE06": 1.38, "DD-PBE0": 1.37, "r²SCAN": 1.33, "PBEsol": 1.29}, "η_in_HSE06": 0.71}, {"nucleus": "¹⁷O", "count": 6, "place_Å": "-0.96 -3.67 -1.35", "from_the_nearest_atom_with_the_most_spin_Å": 4.02, "neighbours": "4 In at 2.13 to 2.22 Å", "spin_on_each_atom": {"HSE06": 0.0, "DD-PBE0": 0.0, "r²SCAN": 0.0, "PBEsol": 0.001}, "isotropic_a_MHz": {"HSE06": -0.23, "DD-PBE0": -0.24, "r²SCAN": -0.26, "PBEsol": -0.38}, "core's_part_of_a_in_HSE06_MHz": -0.01, "axial_b_MHz": {"HSE06": -0.17, "DD-PBE0": -0.17, "r²SCAN": -0.16, "PBEsol": -0.18}, "principal_values_in_HSE06_MHz": [-0.58, -0.09, -0.04], "axis_of_b_in_HSE06": "0.24 0.91 0.35", "quadrupole_coupling_eQVzz/h_MHz": {"HSE06": 1.51, "DD-PBE0": 1.51, "r²SCAN": 1.47, "PBEsol": 1.45}, "η_in_HSE06": 0.46}], "agreement_between_methods": {"about": "Each is against HSE06. The overlap is 1 − Σ|s − s′|/Σ(|s| + |s′|) over all atoms, and is 1 where their spins are the same. The counts and the mean are over the shells above that have a principal value of 5 MHz or more in HSE06, and the mean is of the changes' sizes, in the principal value whose axis lies nearest to that of HSE06's largest. DD-PBE0 has nearly HSE06's share of exact exchange in this host, so their agreement is little test.", "DD-PBE0": {"overlap_of_the_atoms'_spins": 1.0, "shells_with_the_same_sign_of_a": "3 of 3", "same_strongest_shell": true, "mean_change_in_the_largest_principal_value_percent": 1}, "r²SCAN": {"overlap_of_the_atoms'_spins": 0.98, "shells_with_the_same_sign_of_a": "3 of 3", "same_strongest_shell": true, "mean_change_in_the_largest_principal_value_percent": 24}, "PBEsol": {"overlap_of_the_atoms'_spins": 0.94, "shells_with_the_same_sign_of_a": "3 of 3", "same_strongest_shell": true, "mean_change_in_the_largest_principal_value_percent": 64}}, "host_crystal": {"space_group": "Ia-3", "primitive_cell_Å": ["5.0785 5.0785 5.0785", "5.0785 -5.0785 -5.0785", "-5.0785 5.0785 -5.0785"], "supercell_matrix": [[-1, 1, 0], [-1, -1, -2], [-1, -2, -1]], "nearest_image_Å": 14.4}, "run_times": ["a rough start in PBEsol or PBEsol+U, an HSE06 relaxation, and the couplings in HSE06 and then in the three other methods, in VASP (160 atoms): 8,094 s on 32 vCPUs (AMD EPYC)."]}